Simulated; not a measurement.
{"formula": "Rb2CuVS4", "space_group": "Fddd", "property": "a U for most anions' p and metals' d shells, and the gap", "method": {"name": "ACBN0, starting from the crystal as relaxed in r²SCAN+rVV10", "program": "Octopus 16.4; Quantum ESPRESSO 7.5", "run_in": "PBEsol+U by ACBN0", "as_run": ["Octopus calculated a U, less its J, for each shell below, from its own orbitals and occupations by ACBN0, self-consistently in PBEsol, without spin or spin–orbit coupling and with no atom moved."], "by_quantity": ["band gap: PBEsol with ACBN0's U's"], "in_general": "ACBN0 gives most anions' p shells and most metals' filled or filling d shells a U, from their Hartree–Fock energy, self-consistently in PBEsol without spin–orbit coupling. Its orbitals aren't orthogonalised, which can change gaps by 1 eV. A magnet starts from its ground state's order, and its orbitals' states aren't searched. On 67 crystals, four magnetic, our tests missed measured gaps by 0.5 eV on average, and by up to 2.4. Octopus calculates the U's and the bands, and Quantum ESPRESSO checks the gap with the same U's. Our own scripts read the gaps from them."}, "notes": ["Octopus calculated a U, less its J, for each shell below, from its own orbitals and occupations by ACBN0, self-consistently in PBEsol, without spin or spin–orbit coupling and with no atom moved.", "Hubbard U: Cu 3d 2.41, V 3d 0.47 and S 3p 2.76 eV. No other shell gets one. A state counts towards a U by its share on that shell, so the U is smaller, often by half, where the shell's band mixes with another.", "The band edges were sought on the k-mesh, and at the ground state's own edges and nearest valleys."], "structure": {"origin_choice": 2, "cell": {"a": 5.405, "b": 13.221, "c": 23.186}, "sites": [["Rb", "16g", 0.125, 0.125, 0.4462], ["Cu", "8a", 0.125, 0.125, 0.125], ["V", "8b", 0.125, 0.125, 0.625], ["S", "32h", 0.1073, 0.2801, 0.9286]], "relaxed_in": "r²SCAN+rVV10", "starting_structure": "a measured one from the Crystallography Open Database"}, "values": {"band_gap_by_ACBN0_in_eV": 1.38, "mean_U_of_the_most_electronegative_anion's_p_shell_by_ACBN0_in_eV": 2.8}, "notes_on_the_results": {"notes": ["Band gap: those U's give 1.38 eV (Quantum ESPRESSO, which checks it, gives 1.38 eV). It is indirect, and the least direct one is 1.65 eV. In plain PBEsol, on the same structure, the gap is 1.25 eV."]}, "run_times": {"this_calculation": ["Octopus, PBEsol ACBN0 self-consistent DFT+U ground state with a second run without U (16 atoms, 16 k-points, 32×70×42 real-space grid): 98 min on 16 vCPUs (Intel Xeon)."]}}